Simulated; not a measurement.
{"formula": "AgMnO2", "space_group": "C2/m", "property": "lattice thermal conductivity", "of": {"temperature_K": 300}, "method": {"name": "the phonons' Boltzmann equation with three-phonon, four-phonon and isotope scattering but none by spins, and wave-like tunnelling between branches, on forces from r²SCAN+U", "program": "The DFT code, phono3py 4.13 and FourPhonon 1.3, with our own scripts for the force constants", "known_error": "In our test of r²SCAN near 300 K on 44 crystals that are bonded in three dimensions, it lay typically 13% above single crystals' measured values and 50% above polycrystals', and one in ten was off by a factor of 2. None of those was a metal or a magnet, or held hydrogen."}, "notes": ["The crystal is taken as perfectly ordered, and any mixing of its elements on one kind of site, as in a solid solution, would usually lower the conductivity, and greatly if their masses differ widely.", "The conductivity is a mean over directions, for the perfect lattice as it is at 0 K, whether or not that survives to this temperature.", "The force constants were fitted to the forces in 140 randomly displaced supercells, with Born charges found by perturbation theory with PBEsol+U, on the crystal as relaxed in that, with a U of 3.9 eV on Mn.", "The strongest bonds set the cubic forces' share, which says little of a loosely held atom.", "The carriers' medians are weighted by the heat that each mode carries, and that of the free path needn't be the product of the other two. These medians follow whichever modes still carry the heat, so more scattering can raise them.", "The carriers' speed along a direction is only its part that way, and the figures that name no direction are of the mean.", "Branches are counted from the lowest at each wavevector.", "The phonons' mesh has 3,762 wavevectors, and a listed mode's share of the heat is that of all its equivalent wavevectors together. The modes nearest Γ also stand for the longer waves that the mesh misses, so their shares, and those of the lowest frequencies, depend on the mesh.", "Tunnelling between branches is in the conductivity, and is left out of the shares of the heat and of the medians.", "The grains' walls are taken to scatter every phonon. The values by axis within one grain have the bulk crystal's tunnelling.", "The heat capacity and the diffusivity too are the vibrations' alone.", "Wavevectors q are in the reciprocal axes of the conventional cell.", "The remaining notes are on the crystal's structure and ground state.", "In our tests on oxides, the gap in r²SCAN with a U missed measured ones by 0.5 eV on average, and was about as often too wide as too narrow.", "r²SCAN+U can choose the wrong magnetic order, or give one to a crystal that really has none."], "caution": "The crystal's structure or ground state is in some doubt; see the notes after the results.", "structure": {"cell": {"a": 5.595, "b": 2.901, "c": 6.348, "beta": 101.94}, "sites": [["Ag", "2a", 0, 0, 0], ["Mn", "2d", 0, 0.5, 0.5], ["O", "4i", 0.099, 0, 0.3353]], "relaxed_in": "r²SCAN+U (U = 1.7 eV on Mn)", "starting_structure": "a calculated one from the Materials Cloud three-dimensional crystals database, as copied in the data set Massive Atomic Diversity"}, "values": {"conductivity_W_per_m_K": 23, "conductivity_by_axis_W_per_m_K": {"a": 8.9, "b": 34, "c": 26}, "principal_conductivities_W_per_m_K": [8.9, 27, 34], "isotopically_pure_conductivity_W_per_m_K": 23, "conductivity_in_100_nm_grains_W_per_m_K": 14, "conductivity_by_axis_within_one_100_nm_grain_W_per_m_K": {"a": 6.2, "b": 22, "c": 12}, "frequency_below_which_heat_is_carried_in_100_nm_grains_cm-1": {"50%": 118, "90%": 317}, "percent_of_heat_by_the_lowest_three_branches_in_100_nm_grains": 47, "lattice_thermal_diffusivity_mm2_per_s": 8.8, "isochoric_heat_capacity_MJ_per_m3_K": 2.63, "heat_carriers": {"median_free_path_nm": 52, "median_speed_km_per_s": 3.8, "median_lifetime_ps": 14, "percent_of_heat_capacity_that_carries_half_the_heat": 2.1}, "heat_carriers_along_the_best_direction": {"median_speed_km_per_s": 3.3, "median_lifetime_ps": 8.6, "percent_of_heat_capacity_that_carries_half_the_heat": 2.0}, "heat_carriers_along_the_worst_direction": {"median_speed_km_per_s": 2.0, "median_lifetime_ps": 10, "percent_of_heat_capacity_that_carries_half_the_heat": 1.6}, "frequency_below_which_heat_is_carried_cm-1": {"50%": 86, "90%": 240}, "percent_of_heat_by_frequency_cm-1": {"0 to 50": 34, "50 to 100": 22, "100 to 150": 20, "150 to 200": 8, "200 to 250": 5, "250 to 300": 3, "300 to 350": 1, "350 to 400": 1, "over 400": 4}, "percent_of_heat_by_branch": {"1": 20, "2": 19, "3": 21, "4": 13, "5": 14, "6": 5, "7 to 12": 6}, "modes_that_carry_the_most_heat": [{"branch": 1, "at": "q = (1/11, 0, 0)", "equivalent_wavevectors": 2, "frequency_cm-1": 10, "speed_km_per_s": 5.2, "lifetime_ps": 480, "percent_of_heat": 4.3}, {"branch": 1, "at": "q = (1/11, 1/19, 0)", "equivalent_wavevectors": 4, "frequency_cm-1": 15, "speed_km_per_s": 4.0, "lifetime_ps": 260, "percent_of_heat": 2.6}, {"branch": 1, "at": "q = (2/11, 1/19, 0)", "equivalent_wavevectors": 4, "frequency_cm-1": 24, "speed_km_per_s": 4.4, "lifetime_ps": 130, "percent_of_heat": 1.2}, {"branch": 2, "at": "q = (0, 1/19, 1/9)", "equivalent_wavevectors": 4, "frequency_cm-1": 34, "speed_km_per_s": 4.0, "lifetime_ps": 110, "percent_of_heat": 1.1}, {"branch": 3, "at": "q = (0, 1/19, 0)", "equivalent_wavevectors": 2, "frequency_cm-1": 37, "speed_km_per_s": 5.4, "lifetime_ps": 94, "percent_of_heat": 1.0}, {"branch": 2, "at": "q = (1/11, 1/19, −1/9)", "equivalent_wavevectors": 4, "frequency_cm-1": 32, "speed_km_per_s": 4.5, "lifetime_ps": 88, "percent_of_heat": 1.0}, {"branch": 3, "at": "q = (1/11, 0, −1/9)", "equivalent_wavevectors": 2, "frequency_cm-1": 36, "speed_km_per_s": 6.9, "lifetime_ps": 59, "percent_of_heat": 0.9}, {"branch": 3, "at": "q = (0, 1/19, 1/9)", "equivalent_wavevectors": 4, "frequency_cm-1": 49, "speed_km_per_s": 6.0, "lifetime_ps": 43, "percent_of_heat": 0.9}], "heat_capacity_weighted_anharmonic_linewidth_percent_of_frequency": 1.7, "cubic_forces_at_classical_thermal_displacements_percent_of_harmonic": 17, "four_phonon_percent_of_heat_carrying_phonons_scattering": 15, "tunnelling_percent_of_conductivity": 1}, "ground_state": {"method": "r²SCAN+U", "program": "dft", "energy_above_hull_meV_per_atom": 0, "magnetic_order": "antiferromagnetic"}, "notes_on_the_results": {"notes": ["The direction of the lowest principal value lies along a.", "The forces are those of the antiferromagnetic state that was calculated, at 0 K. Its spins or orbitals then have less symmetry than the crystal, so the fit averages the force constants over their domains, and misses the harmonic forces by 1.8%. Heat that the spins carry is left out, and so is their scattering of phonons. That scattering would lower the lattice's part, above all where the spins are disordered. In our test at 300 K, MnF₂, MnO and MnTe, and NiO and Fe₂O₃ with a U, came out at 0.7 to 1.4 times their measured conductivities, but Cr₂O₃ at 3.4 times.", "The conductivity would be 33% higher without four-phonon scattering, and 2% lower in the relaxation-time approximation. The rise without four-phonon scattering is more than those collisions' share suggests, partly since it rests on modes with little other scattering, which are sampled coarsely.", "Our own correction for the longest sound waves, which phono3py's mesh samples poorly, gives 8% of the conductivity.", "By the fitted force constants, the lowest optical mode at Γ is 82 cm⁻¹, moving the atoms mostly along a, with 44% of its kinetic energy on Ag, 41% on Mn and 15% on O; and the lowest mode of the waves that double the cell, at q = (0, 0, 1/2), is 30 cm⁻¹, moving the atoms mostly along a, with 65% of its kinetic energy on Mn and 35% on O. Under 40 cm⁻¹ the fit can be off by tens of cm⁻¹, and can hide a weak instability.", "A separate calculation of its harmonic spectrum, by frozen waves, found no imaginary mode at its own wavevectors.", "The remaining notes are on the crystal's structure and ground state.", "In its magnetic order, a distortion strains the crystal by up to 0.3%, which is averaged out in the structure that is given."]}, "run_times": {"this_property": ["Drawing of randomly displaced supercells: 2 s on 4 vCPUs (AMD EPYC).", "r²SCAN+U single point, 130 runs (spin-polarised): from 12 s (24 atoms, 3×3×3 k-mesh) to 51 s (40 atoms, 24 k-points) on 16 vCPUs (AMD EPYC), summing to 56 min.", "r²SCAN+U single point, 14 runs (24 atoms, 18 k-points, spin-polarised): 33 to 48 s each on 4 vCPUs (AMD EPYC), summing to 9.6 min.", "PBEsol+U single point, 4 runs (8 atoms, spin-polarised): from 9 s (60 k-points, light settings) to 14 s (84 k-points) on 4 vCPUs (AMD EPYC), summing to 47 s.", "PBEsol+U single point, 2 runs (8 atoms, spin-polarised): 16 s (400 k-points) and 22 s (480 k-points) on 16 vCPUs (AMD EPYC).", "PBEsol+U search for the lowest filling of the orbitals, 2 runs (8 atoms, 30 k-points, spin-polarised, light settings): 5 s each on 4 vCPUs (AMD EPYC).", "PBEsol+U relaxation, 2 runs (8 atoms, spin-polarised): 14 s (84 k-points, 6 steps) and 16 s (192 k-points, 2 steps) on 16 vCPUs (AMD EPYC).", "PBEsol+U single point with band energies, 3 runs (8 atoms, 400 k-points, spin-polarised): from 10 s (bands at 82 k-points) to 21 s (bands at 646 k-points) on 16 vCPUs (AMD EPYC), summing to 43 s.", "PBEsol+U DFPT permittivity and Born charges with their ground state (8 atoms, 216 k-points, 240-point k-mesh for the field's response in a reduced basis, 1,344-point k-mesh for the sum of the electric susceptibility, spin-polarised): 3.9 min on 16 vCPUs (AMD EPYC).", "phono3py and FourPhonon, phonon Boltzmann transport with three-phonon scattering and randomly sampled four-phonon processes, after a fit of force constants to given forces (4 atoms, 3,762 three-phonon q-points): 8.6 min on 16 vCPUs (AMD EPYC).", "Together these used 19 vCPU-hours."]}}